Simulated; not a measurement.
{"formula": "YScOSe2", "space_group": "P4/nmm", "property": "lattice thermal conductivity", "of": {"temperature_K": 600}, "method": {"name": "the phonons' Boltzmann equation with three-phonon, four-phonon and isotope scattering, and wave-like tunnelling between branches, on forces from r²SCAN", "program": "The DFT code, phono3py 4.13 and FourPhonon 1.3, with our own scripts for the force constants", "known_error": "In our test of r²SCAN near 300 K on 44 crystals that are bonded in three dimensions, it lay typically 13% above single crystals' measured values and 50% above polycrystals', and one in ten was off by a factor of 2."}, "notes": ["The crystal is taken as perfectly ordered, and any mixing of its elements on one kind of site, as in a solid solution, would usually lower the conductivity, and greatly if their masses differ widely.", "The conductivity is a mean over directions, for the perfect lattice as it is at 0 K, whether or not that survives to this temperature.", "The force constants were fitted to the forces in 82 randomly displaced supercells, without the long-range forces of Born charges, for which the crystal's gap in r²SCAN is too narrow.", "The strongest bonds set the cubic forces' share, which says little of a loosely held atom.", "The carriers' medians are weighted by the heat that each mode carries, and that of the free path needn't be the product of the other two. These medians follow whichever modes still carry the heat, so more scattering can raise them.", "The carriers' speed along a direction is only its part that way, and the figures that name no direction are of the mean.", "Branches are counted from the lowest at each wavevector.", "The phonons' mesh has 1,125 wavevectors, and a listed mode's share of the heat is that of all its equivalent wavevectors together. The modes nearest Γ also stand for the longer waves that the mesh misses, so their shares, and those of the lowest frequencies, depend on the mesh. The four-phonon rates are sampled at random, so the lifetime and share of a mode that is scattered mostly that way can be far off.", "Tunnelling between branches is in the conductivity, and is left out of the shares of the heat and of the medians.", "An element's sites are numbered in the order in which the structure lists them.", "Wavevectors q are in the reciprocal axes of the conventional cell."], "caution": "The crystal's structure or ground state is in some doubt; see the notes after the results.", "structure": {"origin_choice": 2, "cell": {"a": 3.865, "c": 13.837}, "sites": [["Y", "2c", 0.25, 0.25, 0.0808], ["Sc", "2c", 0.25, 0.25, 0.6204], ["O", "2a", 0.75, 0.25, 0], ["Se", "2c", 0.25, 0.25, 0.4105], ["Se", "2c", 0.25, 0.25, 0.7984]], "relaxed_in": "r²SCAN", "starting_structure": "a calculated one from the Alexandria database"}, "values": {"conductivity_W_per_m_K": 3.1, "conductivity_by_axis_W_per_m_K": {"a": 4.1, "b": 4.1, "c": 1.0}, "isotopically_pure_conductivity_W_per_m_K": 3.1, "conductivity_in_100_nm_grains_W_per_m_K": 2.7, "conductivity_by_axis_within_one_100_nm_grain_W_per_m_K": {"a": 3.6, "b": 3.6, "c": 0.78}, "frequency_below_which_heat_is_carried_in_100_nm_grains_cm-1": {"50%": 97, "90%": 433}, "percent_of_heat_by_the_lowest_three_branches_in_100_nm_grains": 31, "lattice_thermal_diffusivity_mm2_per_s": 1.6, "isochoric_heat_capacity_MJ_per_m3_K": 1.94, "heat_carriers": {"median_free_path_nm": 5.1, "median_speed_km_per_s": 2.7, "median_lifetime_ps": 2.3, "percent_of_heat_capacity_that_carries_half_the_heat": 5.3}, "heat_carriers_along_the_best_direction": {"median_speed_km_per_s": 2.2, "median_lifetime_ps": 2.0, "percent_of_heat_capacity_that_carries_half_the_heat": 4.1}, "heat_carriers_along_the_worst_direction": {"median_speed_km_per_s": 1.9, "median_lifetime_ps": 8.2, "percent_of_heat_capacity_that_carries_half_the_heat": 0.15}, "frequency_below_which_heat_is_carried_cm-1": {"50%": 85, "90%": 423}, "percent_of_heat_by_frequency_cm-1": {"0 to 50": 30, "50 to 100": 28, "100 to 150": 17, "150 to 200": 7, "200 to 250": 2, "250 to 300": 0, "300 to 350": 0, "350 to 400": 3, "400 to 450": 6, "450 to 500": 3, "over 500": 3}, "percent_of_heat_by_branch": {"1": 12, "2": 14, "3": 11, "4": 10, "5": 6, "6": 3, "7 to 30": 45}, "modes_that_carry_the_most_heat": [{"branch": 4, "at": "q = (1/15, 0, 1/5)", "equivalent_wavevectors": 8, "frequency_cm-1": 36, "speed_km_per_s": 4.8, "lifetime_ps": 14, "percent_of_heat": 2.5}, {"branch": 2, "at": "q = (1/15, 1/15, 0)", "equivalent_wavevectors": 4, "frequency_cm-1": 28, "speed_km_per_s": 3.2, "lifetime_ps": 56, "percent_of_heat": 2.4}, {"branch": 3, "at": "q = (1/15, 0, 0)", "equivalent_wavevectors": 4, "frequency_cm-1": 32, "speed_km_per_s": 5.5, "lifetime_ps": 16, "percent_of_heat": 2.4}, {"branch": 2, "at": "q = (1/15, 1/15, 1/5)", "equivalent_wavevectors": 8, "frequency_cm-1": 29, "speed_km_per_s": 3.1, "lifetime_ps": 30, "percent_of_heat": 2.1}, {"branch": 2, "at": "q = (1/15, 0, 1/5)", "equivalent_wavevectors": 8, "frequency_cm-1": 23, "speed_km_per_s": 3.1, "lifetime_ps": 18, "percent_of_heat": 1.4}, {"branch": 3, "at": "q = (0, 0, 1/5)", "equivalent_wavevectors": 2, "frequency_cm-1": 25, "speed_km_per_s": 5.0, "lifetime_ps": 25, "percent_of_heat": 1.2}, {"branch": 1, "at": "q = (1/15, 0, 0)", "equivalent_wavevectors": 4, "frequency_cm-1": 12, "speed_km_per_s": 2.2, "lifetime_ps": 40, "percent_of_heat": 1.0}, {"branch": 1, "at": "q = (1/15, 0, 1/5)", "equivalent_wavevectors": 8, "frequency_cm-1": 21, "speed_km_per_s": 3.1, "lifetime_ps": 12, "percent_of_heat": 0.9}], "heat_capacity_weighted_anharmonic_linewidth_percent_of_frequency": 3.8, "cubic_forces_at_classical_thermal_displacements_percent_of_harmonic": 24, "four_phonon_percent_of_heat_carrying_phonons_scattering": 19, "tunnelling_percent_of_conductivity": 7}, "ground_state": {"method": "r²SCAN", "program": "dft", "energy_above_hull_meV_per_atom": 88, "magnetic_order": "none"}, "notes_on_the_results": {"notes": ["The conductivity would be 28% higher without four-phonon scattering, and 3% lower in the relaxation-time approximation.", "Our own correction for the longest sound waves, which phono3py's mesh samples poorly, gives 6% of the conductivity.", "The grains' walls are taken to scatter every phonon. The conductivity in grains includes 0.21 W/(m K) of tunnelling, which was calculated again with the walls' scattering added to the modes' widths. The values by axis within one grain include tunnelling.", "Tunnelling isn't calculated again for the mean values without four-phonon scattering and with one isotope of each element, but is held at 0.21 W/(m K).", "By the fitted force constants, the lowest optical mode at Γ is 30 cm⁻¹, moving the atoms mostly perpendicular to c, with 45% of its kinetic energy on Se (35% on Se1), 27% on Y and 23% on Sc; and the lowest mode of the waves that double the cell, at Z, is 20 cm⁻¹, moving the atoms mostly perpendicular to c, with 55% of its kinetic energy on Y and 36% on Se (36% on Se2). Under 40 cm⁻¹ the fit can be off by tens of cm⁻¹, and can hide a weak instability. A mode can be low because its atoms are heavy, so these shares needn't show which atom is held most loosely.", "A separate calculation of its harmonic spectrum, by frozen waves, found no imaginary mode at its own wavevectors.", "The remaining notes are on the crystal's structure and ground state.", "In r²SCAN, a gap as narrow as this crystal's is often half the real one, or less."]}, "run_times": {"this_property": ["Drawing of randomly displaced supercells: 1 s on 4 vCPUs (AMD EPYC).", "r²SCAN single point, 86 runs: from 12 s (30 atoms, 30 k-points) to 82 s (50 atoms, 48 k-points) on 16 vCPUs, summing to 40 min.", "phono3py and FourPhonon, phonon Boltzmann transport with three-phonon scattering and randomly sampled four-phonon processes, after a fit of force constants to given forces (10 atoms, 1,125 three-phonon q-points): 3.2 min on 16 vCPUs (Intel Xeon).", "Together these used 11 vCPU-hours."]}}